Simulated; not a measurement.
{"formula": "Y2MnZnC", "space_group": "P4/mmm", "property": "altermagnetism and spin splitting", "method": {"name": "r²SCAN", "program": "dft", "known_error": "Its classing of a given order agreed with a second analysis for all 137 antiferromagnets in our tests, so it is as sure as the calculated order and structure."}, "notes": ["In the calculated order, spins are opposed in all of the Mn–Mn pairs at 3.91 Å and in none at 4.94 Å. The real crystal's pattern can be another.", "The remaining notes are on the crystal's structure and ground state.", "r²SCAN can give a metal moments that are too large, or that the real one lacks, and can choose the wrong order."], "values": {"is_altermagnet": false, "largest_spin_moment_within_a_sphere_μB": 2.94}, "structure": {"cell": {"a": 4.943, "c": 3.912}, "sites": [["Y", "2e", 0, 0.5, 0.5], ["Mn", "1a", 0, 0, 0], ["Zn", "1c", 0.5, 0.5, 0], ["C", "1b", 0, 0, 0.5]], "relaxed_in": "r²SCAN", "starting_structure": "a calculated one from the Alexandria database"}, "ground_state": {"method": "r²SCAN", "program": "dft", "energy_above_hull_meV_per_atom": 0, "magnetic_order": "antiferromagnetic"}, "notes_on_the_results": {"notes": ["It isn't an altermagnet, since a translation takes one spin's atoms to the other's, which makes the two spins' bands the same at every k-point. None of the orders that were searched is one."]}}